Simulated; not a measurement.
{"formula": "Ca3Mg7Cu4", "space_group": "C2/m", "property": "plasma frequency and Fermi velocity", "method": {"name": "r²SCAN", "program": "The DFT code and BoltzTraP2 26.3.1", "known_error": "In our tests on 28 metals, its plasma frequencies missed the measured ones by 13% in the median and were mostly too high, most of all in the magnets Fe and FeSn, at 1.7 and 2.6 times the measured."}, "notes": ["BoltzTraP2 interpolated the bands from 4004 irreducible k-points. The sums over the Fermi surface are at 300 K, without spin–orbit coupling. The plasma frequency is Drude's, unscreened. All electrons are taken to have one mean free path λ, which isn't calculated. Correlations that make electrons heavier are left out."], "structure": {"cell": {"a": 16.503, "b": 4.314, "c": 10.371, "beta": 123.98}, "sites": [["Ca", "2a", 0, 0, 0], ["Ca", "4i", 0.3087, 0, 0.2957], ["Mg", "2c", 0, 0, 0.5], ["Mg", "4i", 0.1676, 0, 0.4273], ["Mg", "4i", 0.3174, 0, 0.9813], ["Mg", "4i", 0.4895, 0, 0.7121], ["Cu", "4i", 0.1124, 0, 0.8221], ["Cu", "4i", 0.334, 0, 0.732]], "relaxed_in": "r²SCAN", "starting_structure": "a calculated one from the Alexandria database"}, "values": {"plasma_frequency_eV": 4.62, "rms_fermi_velocity_1e5_m_per_s": 6.07, "resistivity_times_mean_free_path_1e-16_ohm_m2": 15.2, "lowest_plasma_frequency_eV": 3.73, "highest_plasma_frequency_eV": 5.5, "resistivity_times_mean_free_path_along_best_axis_1e-16_ohm_m2": 11.3, "resistivity_times_mean_free_path_along_worst_axis_1e-16_ohm_m2": 21.5}, "ground_state": {"method": "r²SCAN", "program": "dft", "energy_above_hull_meV_per_atom": 57, "magnetic_order": "none"}, "notes_on_the_results": {"notes": ["The plasma frequency is 5.50 eV along b, 4.45 at 16° from the normal to the bc plane and 3.73 at 16° from c, with a root mean square of 4.62. On their own k-mesh, these sums have 0.48 states per eV and atom at the Fermi level.", "The resistivity times λ is 11.3 × 10⁻¹⁶ Ω m² along b, 16.1 at 16° from [101] and 21.5 at 14° from [10−1], with a harmonic mean of 15.2."]}, "run_times": {"this_property": ["r²SCAN single point with band energies, 13 runs (14 atoms, 160 k-points): from 12 s (bands at 85 k-points) to 42 s (bands at 1,001 k-points) on 16 vCPUs (AMD EPYC), summing to 6.1 min.", "BoltzTraP2, band interpolation and Boltzmann transport, 4 runs (14 atoms, 9 bands): from 6 s (85 irreducible k-points) to 13 s (1,412 irreducible k-points) on 4 vCPUs (AMD EPYC), summing to 35 s.", "BoltzTraP2, band interpolation and Boltzmann transport (14 atoms, 9 bands, 4,004 irreducible k-points): 55 s on 32 vCPUs (AMD EPYC).", "Together these used 2.2 vCPU-hours."]}}